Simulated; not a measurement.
{"material": "ErGa₃ on 3C-SiC(001)", "family": "contacts to silicon carbide", "design": {"semiconductor": "3C-SiC", "face": "(001)", "contact": "ErGa3"}, "name": "ErGa₃ on 3C-SiC(001)", "semiconductor": "3C-SiC", "semiconductor_face": "(001)", "contact": "ErGa3", "contact_structure": "relaxed from COD 1525486", "contact_space_group": "Pm-3m", "spin": "none, so any magnetic order is left out", "terminating_element": null, "segregated_element": null, "method": "Periodic cells of alternating semiconductor and contact, each with two interfaces and its own orientation of the contact, which takes the strain. The learned potential PET-MAD chose each cell's endings and arrangement. Our DFT code then relaxed all but the semiconductor's middle in r²SCAN (PAW, 480 eV). A barrier joins r²SCAN's Fermi level to the bulk's HSE06 band edges through the electrostatic potential in that middle, with spin–orbit coupling in the valence edge. It and the interface energy are means of the cell's two interfaces. The interface energy is against the bulk semiconductor and the strained contact, whose strain energy is the learned potential's, at the chemical potentials given, which are in the middle of any range that is left free, and against the pure element for any added atoms. That with no reservoir has each cell at the potentials that favour it least, of those that the two crystals allow. A relaxation has settled once its forces are under 0.12 eV/Å and the next step promises under 0.03 eV, or once they are under 0.35 eV/Å and two steps have gained under 0.03 eV.", "check_against_measurements": {"summary": "This method failed its comparison with measurements on such contacts. Against 8 published barriers of cleanly laid or reacted contacts on bare 6H-SiC, it was 0.39 eV off (root mean square), and 0.18 eV too high on average. Seven more, on oxygen-covered 3C-SiC, were 0.71 eV too low. Over all 15, the difference between two contacts was 0.51 eV off, which is worse than the 0.41 eV of predicting none, and had the right sign in only 12 of 23 pairs that differ by 0.2 eV or more. Most compounds, and interface energies, are unchecked. The calculated gaps are 0.11 to 0.14 eV under the measured ones in Hara's thesis (Kyoto University). So these values are this method's, and aren't known to be a real contact's.", "properties": {}}, "known_limit": "Where our DFT code holds a lanthanide's 4f shell in the core, it uses pslibrary's PAW files with an added f projector. That projector was set by agreement with VASP, so a repeat in VASP isn't wholly independent.", "notes": ["with one cell, the barrier is that of the arrangement found, and another search could give a different one", "the 4f electrons of Er are held in the core, as for a trivalent atom", "every interface is clean and at 0 K; the search lets the outer 3 to 4 Å of each crystal mix, which for a reactive metal can take up most or all of the contact, as that may be only 11 Å thick", "the search is short and can miss the lowest arrangement, and the barriers have no image lowering or band bending", "the k-mesh is shifted to leave out the zone's centre, so states at a band's very edge aren't sampled; a negative barrier means that the Fermi level lies in the band, and its size is rough", "VASP supplied the band edges' small steps from the k-mesh to the true extrema, and the spin–orbit shift", "the learned potential was given Y in place of Er"], "electron_barrier_eV": 0.49, "hole_barrier_eV": 1.74, "hse06_band_gap_eV": 2.22, "interface_energy_J_per_m2": 1.66, "interface_energy_with_no_reservoir_J_per_m2": 1.96, "values_are": "means over the cells", "cells_without_a_result": 0, "barrier_standard_error_eV": 0.27, "barrier_standard_error_is": "from the 0.27 eV by which such a contact's cells usually scatter", "chemical_potentials_against_the_elements_eV": {"Si": -0.36, "C": -0.36, "Er": -1.09, "Ga": -0.36}, "cells": [{"contact_face": "(100)", "contact_strains_percent": [3.6, 3.6], "area_angstrom2": 37.9, "formula": "C36Er6Ga18Si40", "electron_barrier_eV": 0.49, "hole_barrier_eV": 1.74, "interface_energy_J_per_m2": 1.66, "k_mesh": [4, 4, 1], "largest_force_eV_per_angstrom": 0.053, "relaxation_settled": true, "thickest_mixed_layer_angstrom": 0.0, "contact_atoms": 24, "contact_atoms_over_3.6_angstrom_from_the_semiconductors": 16, "structure_from_the_learned_potential": {"lattice_angstrom": [[6.157, 0.0, 0.0], [0.0, 6.157, 0.0], [0.042, -3.108, 34.91]], "species": ["Ga", "Ga", "Er", "Er", "Ga", "Ga", "Si", "Si", "Si", "Si", "C", "C", "C", "C", "Si", "Si", "Si", "Si", "C", "C", "C", "C", "Si", "Si", "Si", "Si", "C", "C", "C", "C", "Si", "Si", "Si", "Si", "C", "C", "C", "C", "Si", "Si", "Si", "Si", "C", "C", "C", "C", "Si", "Si", "Si", "Si", "C", "C", "C", "C", "Si", "Si", "Si", "Si", "C", "C", "C", "C", "Si", "Si", "Si", "Si", "C", "C", "C", "C", "Si", "Si", "Si", "Si", "C", "C", "C", "C", "Si", "Si", "Si", "Si", "Ga", "Ga", "Er", "Er", "Ga", "Ga", "Ga", "Ga", "Ga", "Ga", "Ga", "Ga", "Er", "Er", "Ga", "Ga", "Ga", "Ga"], "cartesian_positions_angstrom": [[3.069, 4.622, -14.304], [-0.01, 1.543, -14.304], [-0.016, 4.627, -13.368], [3.062, 1.548, -13.368], [0.002, 1.541, -11.972], [3.08, 4.62, -11.972], [1.805, 1.544, -10.342], [4.884, 4.623, -10.342], [1.271, 4.622, -10.342], [4.349, 1.544, -10.342], [1.539, 0.004, -9.264], [4.618, 6.161, -9.263], [4.618, 3.083, -9.264], [1.539, 3.082, -9.264], [3.078, 6.137, -8.172], [3.079, 3.107, -8.173], [0.001, 0.028, -8.172], [6.157, 3.058, -8.172], [3.079, 1.543, -7.099], [-0.0, 4.621, -7.098], [3.078, 4.621, -7.07], [6.157, 1.543, -7.068], [1.544, 1.541, -5.99], [4.622, 4.62, -5.99], [1.535, 4.62, -5.99], [4.613, 1.541, -5.989], [1.539, 0.001, -4.901], [1.539, 3.08, -4.901], [4.618, 0.001, -4.901], [4.618, 3.08, -4.901], [3.079, 3.079, -3.81], [3.079, 0.0, -3.81], [6.157, 3.079, -3.81], [6.157, 0.0, -3.81], [3.079, 4.618, -2.721], [3.079, 1.539, -2.721], [6.157, 4.618, -2.721], [6.157, 1.539, -2.721], [4.618, 1.539, -1.633], [4.618, 4.618, -1.633], [1.539, 1.539, -1.633], [1.539, 4.618, -1.633], [4.618, 3.079, -0.544], [4.618, 0.0, -0.544], [1.539, 3.079, -0.544], [1.539, 0.0, -0.544], [0.0, 0.0, 0.544], [0.0, 3.079, 0.544], [3.079, 0.0, 0.544], [3.079, 3.079, 0.544], [0.0, 1.539, 1.633], [0.0, 4.618, 1.633], [3.079, 1.539, 1.633], [3.079, 4.618, 1.633], [1.539, 4.618, 2.721], [1.539, 1.539, 2.721], [4.618, 4.618, 2.721], [4.618, 1.539, 2.721], [1.539, 0.0, 3.81], [1.539, 3.079, 3.81], [4.618, 0.0, 3.81], [4.618, 3.079, 3.81], [3.079, 3.081, 4.899], [3.079, -0.007, 4.899], [6.157, 3.072, 4.899], [6.157, 0.002, 4.899], [6.158, 4.616, 5.978], [3.079, 1.537, 5.977], [0.002, 1.537, 6.008], [3.08, 4.616, 6.008], [1.566, 1.535, 7.084], [4.645, 4.614, 7.084], [4.594, 1.535, 7.082], [1.516, 4.614, 7.083], [1.542, 3.076, 8.175], [4.62, 3.073, 8.175], [1.541, -0.005, 8.176], [4.62, -0.003, 8.175], [6.16, 2.804, 9.251], [3.08, 5.883, 9.252], [6.158, 0.263, 9.254], [3.081, 3.341, 9.254], [3.056, 1.534, 10.879], [6.135, 4.612, 10.879], [3.093, 4.61, 12.287], [0.014, 1.532, 12.287], [0.032, 4.612, 13.213], [3.111, 1.533, 13.213], [1.564, 3.064, 14.73], [4.643, 6.142, 14.73], [1.571, 6.151, 14.732], [4.649, 3.073, 14.732], [3.108, 1.519, 16.897], [0.029, 4.598, 16.897], [0.027, 1.522, 16.912], [3.105, 4.6, 16.912], [1.576, 3.058, 19.091], [4.655, 6.136, 19.091], [1.565, 6.14, 19.093], [4.644, 3.062, 19.093]]}, "structure_relaxed_in_r2scan": {"lattice_angstrom": [[6.157, 0.0, 0.0], [0.0, 6.157, 0.0], [0.035, -3.128, 34.684]], "species": ["Ga", "Ga", "Er", "Er", "Ga", "Ga", "Si", "Si", "Si", "Si", "C", "C", "C", "C", "Si", "Si", "Si", "Si", "C", "C", "C", "C", "Si", "Si", "Si", "Si", "C", "C", "C", "C", "Si", "Si", "Si", "Si", "C", "C", "C", "C", "Si", "Si", "Si", "Si", "C", "C", "C", "C", "Si", "Si", "Si", "Si", "C", "C", "C", "C", "Si", "Si", "Si", "Si", "C", "C", "C", "C", "Si", "Si", "Si", "Si", "C", "C", "C", "C", "Si", "Si", "Si", "Si", "C", "C", "C", "C", "Si", "Si", "Si", "Si", "Ga", "Ga", "Er", "Er", "Ga", "Ga", "Ga", "Ga", "Ga", "Ga", "Ga", "Ga", "Er", "Er", "Ga", "Ga", "Ga", "Ga"], "cartesian_positions_angstrom": [[3.08, 4.581, -14.354], [0.002, 1.502, -14.354], [-0.0, 4.607, -13.26], [3.078, 1.528, -13.26], [-0.002, 1.554, -12.007], [3.077, 4.633, -12.007], [1.763, 1.542, -10.366], [4.842, 4.621, -10.366], [1.313, 4.621, -10.365], [4.391, 1.543, -10.365], [1.538, 0.003, -9.276], [4.617, 6.16, -9.277], [4.617, 3.081, -9.276], [1.538, 3.081, -9.276], [3.078, 6.133, -8.18], [3.078, 3.106, -8.18], [-0.001, 0.028, -8.18], [6.156, 3.054, -8.18], [3.078, 1.541, -7.102], [-0.001, 4.619, -7.102], [3.078, 4.619, -7.072], [6.156, 1.541, -7.072], [1.544, 1.54, -5.994], [4.622, 4.619, -5.994], [1.534, 4.619, -5.994], [4.612, 1.54, -5.994], [1.539, 0.001, -4.902], [1.539, 3.079, -4.902], [4.618, 0.001, -4.902], [4.618, 3.079, -4.902], [3.079, 3.079, -3.81], [3.079, 0.0, -3.81], [6.157, 3.079, -3.81], [6.157, 0.0, -3.81], [3.079, 4.618, -2.721], [3.079, 1.539, -2.721], [6.157, 4.618, -2.721], [6.157, 1.539, -2.721], [4.618, 1.539, -1.633], [4.618, 4.618, -1.633], [1.539, 1.539, -1.633], [1.539, 4.618, -1.633], [4.618, 3.079, -0.544], [4.618, 0.0, -0.544], [1.539, 3.079, -0.544], [1.539, 0.0, -0.544], [0.0, 0.0, 0.544], [0.0, 3.079, 0.544], [3.079, 0.0, 0.544], [3.079, 3.079, 0.544], [0.0, 1.539, 1.633], [0.0, 4.618, 1.633], [3.079, 1.539, 1.633], [3.079, 4.618, 1.633], [1.539, 4.618, 2.721], [1.539, 1.539, 2.721], [4.618, 4.618, 2.721], [4.618, 1.539, 2.721], [1.539, 0.0, 3.81], [1.539, 3.079, 3.81], [4.618, 0.0, 3.81], [4.618, 3.079, 3.81], [3.079, 3.084, 4.904], [3.079, -0.005, 4.904], [6.157, 3.074, 4.904], [6.157, 0.005, 4.904], [6.158, 4.618, 5.984], [3.079, 1.54, 5.984], [0.001, 1.539, 6.014], [3.079, 4.618, 6.013], [1.566, 1.539, 7.093], [4.645, 4.618, 7.093], [4.593, 1.539, 7.093], [1.514, 4.618, 7.093], [1.54, 3.079, 8.19], [4.619, 3.079, 8.19], [1.54, -0.0, 8.19], [4.619, 0.0, 8.19], [6.158, 2.855, 9.281], [3.08, 5.933, 9.281], [6.159, 0.225, 9.28], [3.08, 3.304, 9.28], [3.062, 1.54, 10.926], [6.141, 4.619, 10.926], [3.092, 4.61, 12.185], [0.014, 1.531, 12.185], [0.039, 4.612, 13.278], [3.118, 1.534, 13.278], [1.562, 3.06, 14.675], [4.641, 6.139, 14.675], [1.559, 6.168, 14.674], [4.638, 3.089, 14.674], [3.095, 1.531, 16.805], [0.016, 4.609, 16.805], [0.012, 1.538, 16.806], [3.091, 4.617, 16.806], [1.597, 3.032, 18.939], [4.676, 6.11, 18.939], [1.531, 6.128, 18.938], [4.61, 3.049, 18.938]]}}], "notes_on_the_results": {"notes": ["the search could add or remove atoms at the chemical potentials given, as if from a reservoir, and the interface energy includes what that gained; had the two crystals been their only source, with pure elements left over, the same cells would give 1.96 J/m², or less if those elements reacted in turn"]}, "run_times": ["structure search with the learned potential PET-MAD (100 atoms): 615 s on 16 vCPUs (AMD EPYC).", "r²SCAN relaxation in our DFT code (100 atoms): 65 s on 16 vCPUs (Intel Xeon).", "r²SCAN single point in our DFT code (100 atoms): 250 s on 16 vCPUs (Intel Xeon)."]}